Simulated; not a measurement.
{"formula": "Ba3Au2Sn2", "space_group": "C2/m", "property": "Mössbauer parameters", "of": {"nucleus": "197Au"}, "method": {"name": "r²SCAN", "program": "dft", "known_error": "Those of linear gold(I) were 11 to 38% too small, and those of square-planar gold(III) up to 1.9 mm/s off, most of all where the measured one is near zero."}, "notes": ["Spin–orbit coupling is left out, which can move the gradients at and beside Au and Sn. In our tests it moved some heavy elements' by next to nothing, and Bi's in Bi₂Se₃ by over half.", "The line was fitted to shifts from −1.47 to +2.45 mm/s, so one outside that range may be further off."], "values": {"sites": {"Au": {"isomer_shift_mm_per_s": null, "quadrupole_splitting_mm_per_s": 4.4, "Vzz_1e21_V_per_m2": 40.1, "asymmetry": 0.45, "Vzz_axis": "at 87° to its shortest bond (to Sn)"}}}, "structure": {"cell": {"a": 12.421, "b": 4.974, "c": 8.436, "beta": 110.21}, "sites": [["Ba", "2a", 0, 0, 0], ["Ba", "4i", 0.183, 0, 0.6562], ["Au", "4i", 0.3113, 0, 0.0736], ["Sn", "4i", 0.4722, 0, 0.6536]], "relaxed_in": "r²SCAN", "starting_structure": "a calculated one from the Alexandria database"}, "ground_state": {"method": "r²SCAN", "program": "dft", "energy_above_hull_meV_per_atom": 48, "magnetic_order": "none"}, "notes_on_the_results": {"notes": ["The parameters are for atoms at rest. Velocities are for the γ ray of 77.3 keV. The splitting has the sign of eQVzz, for the ground level's tabulated quadrupole moment Q of +547 mb (Stone, IAEA, INDC(NDS)-0833, 2021).", "At Au the isomer shift comes out as +5.12 mm/s.", "By Löwdin's projections in the DFT code, Au's d orbitals hold 9.71 electrons, and dxy + dx²−y² − (dxz + dyz)/2 − dz² is −0.01, with z along the axis of Vzz. These counts move charge from anions to cations, so they compare only between sites with like neighbours, and to about 0.03 electron. A positive imbalance makes Vzz more positive, but uneven p orbitals, which aren't counted, often outweigh it.", "The isomer shift is against a source in Pt, from the density at the nucleus by a straight line that is fitted to the measured shifts of 12 sites. It misses those by nearly a fifth of their range, so the shift isn't given as a value."]}, "run_times": {"this_property": ["r²SCAN single point with electric field gradients (7 atoms, 1,728 k-points): 35 s on 16 vCPUs (Intel Xeon).", "r²SCAN single point with electric field gradients on a coarser k-mesh as a check (7 atoms, 864 k-points): 57 s on 4 vCPUs (Intel Xeon).", "r²SCAN single point (7 atoms, 400 k-points): 16 s on 16 vCPUs (AMD EPYC).", "Together these used 17 vCPU-minutes."]}}